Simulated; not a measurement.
{"formula": "YOBr", "space_group": "P4/nmm", "property": "relaxed structure and formation energy", "method": {"name": "r²SCAN+rVV10", "program": "dft", "known_error": "On layered crystals in our tests, it missed measured formation enthalpies by 0.08 eV per atom and volumes by 1.9% on average. Its competing phases and elements may have used any of our builds. Put on one zero, their energies agreed within 0.13 meV per atom in nine of ten, but about one magnetic run in fifty ended in another state."}, "notes": ["A learned potential took the relaxation's first steps, and DFT finished it. No distortion of lower symmetry was looked for, except any that an order of spins or orbitals brings, so the crystal may be unstable against one.", "The hull is built from a list of measured and predicted phases of these elements, in the same method. Most of those were relaxed by a learned potential and then loosely by DFT, which in a few left the potential's cell as it was.", "In our tests the cohesive energies of 22 transition metals missed by 0.4 eV per atom on average, and a compound carries its elements' errors in proportion.", "The formation energy is relative to hcp Y (ferromagnetic in r²SCAN+rVV10, unlike the real metal; the moments lower that metal by about 40 meV per Y atom), O₂ molecules and solid Br₂.", "The relaxed crystal is itself among the listed phases, one from the Materials Project.", "The gap in r²SCAN+rVV10 is typically 20 to 30% too narrow, by our tests."], "structure": {"origin_choice": 2, "cell": {"a": 3.832, "c": 8.22}, "sites": [["Y", "2c", 0.25, 0.25, 0.137], ["O", "2a", 0.75, 0.25, 0], ["Br", "2c", 0.25, 0.25, 0.6649]], "relaxed_in": "r²SCAN+rVV10", "before_relaxation": {"source": "a calculated one from the Materials Project", "space_group": "P4/nmm", "origin_choice": 2, "cell": {"a": 3.841, "c": 8.643}, "sites": [["Y", "2c", 0.25, 0.25, 0.1302], ["O", "2a", 0.75, 0.25, 0], ["Br", "2c", 0.25, 0.25, 0.6788]]}}, "values": {"formation_energy_eV_per_atom": -3.268, "energy_above_hull_meV_per_atom": 0, "cohesive_energy_eV_per_atom": 6.16, "band_gap_eV": 4.9, "gap_is_direct": true, "least_direct_gap_eV": 4.9, "density_g_per_cm3": 5.08, "volume_Å3_per_atom": 20.12, "magnetic_order": "none", "dimensions_of_bonding": 2, "is_polar": false, "nearest_neighbours_Å": {"Y–O": 2.22, "Y–Br": 3.16}, "neighbours": {"Y": "4 O at 2.22 Å and 4 Br at 3.16 Å [1 more Br at 3.88 Å]", "O": "4 Y at 2.22 Å", "Br": "4 Y at 3.16 Å"}, "shortest_distances_of_other_pairs_Å": {"Y–Y": 3.52}, "lowest_mixture_of_other_formulas": [{"formula": "Y3O4Br", "space_group": "Cmcm", "share_of_atoms": 0.667, "formation_energy_eV_per_atom": -3.673, "structure_is_from": "the Materials Project"}, {"formula": "YBr3", "space_group": "C2/m", "share_of_atoms": 0.333, "formation_energy_eV_per_atom": -2.13, "structure_is_from": "the Materials Project"}], "energy_above_that_mixture_meV_per_atom": -109}, "notes_on_the_results": {"notes": ["Through its 4 O and 4 Br, Y shares faces with 4 Y, edges with 4 Y, and corners with 4 Y.", "The strongest bonds, judged by their lengths, form layers, and the shortest contact between those is Br–Br at 3.83 Å.", "Only estimates put some other structures of this formula higher, so one may still be lower. They rest partly on a stored DFT result in the DFT code's r²SCAN+D3, shifted by a fit to the scale of the DFT code's r²SCAN+rVV10, and partly on a structure that a learned potential relaxed, and DFT didn't. The nearest are in space groups R-3m and Pmmn, and are estimated to lie about 25 and 90 meV per atom higher.", "No moments survive from a start with parallel spins.", "The band gap is direct, at Γ."]}, "run_times": {"relaxation_and_ground_state": ["r²SCAN+rVV10 single point (6 atoms, 72 k-points, spin-polarised): 10 s on 4 vCPUs (Intel Xeon).", "r²SCAN+rVV10 relaxation, 2 runs (6 atoms): 9 s (72 k-points, 6 steps) and 13 s (294 k-points, 3 steps) on 4 vCPUs (Intel Xeon).", "r²SCAN+rVV10 single point with band energies, 2 runs (6 atoms, 72 k-points): 4 s (bands at 10 k-points) and 9 s (bands at 69 k-points) on 4 vCPUs (Intel Xeon).", "Together these used 3.0 vCPU-minutes."]}}